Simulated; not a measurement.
{"formula": "MnNi2Pd", "space_group": "P4/mmm", "property": "plasma frequency and Fermi velocity", "method": {"name": "r²SCAN", "program": "The DFT code and BoltzTraP2 26.3.1", "known_error": "In our tests on 28 metals, its plasma frequencies missed the measured ones by 13% in the median and were mostly too high, most of all in the magnets Fe and FeSn, at 1.7 and 2.6 times the measured."}, "notes": ["BoltzTraP2 interpolated the bands from 360 irreducible k-points. The sums over the Fermi surface are at 300 K, without spin–orbit coupling. The plasma frequency is Drude's, unscreened. All electrons are taken to have one mean free path λ, which isn't calculated. Correlations that make electrons heavier are left out.", "These are the figures of the magnetic order that is given, and can change much with that order.", "The remaining notes are on the crystal's structure and ground state.", "r²SCAN can give a metal moments that are too large, or that the real one lacks, and can choose the wrong order."], "values": {"plasma_frequency_eV": 5.96, "rms_fermi_velocity_1e5_m_per_s": 5.98, "resistivity_times_mean_free_path_1e-16_ohm_m2": 9.77, "lowest_plasma_frequency_eV": 5.83, "highest_plasma_frequency_eV": 6.02, "resistivity_times_mean_free_path_along_best_axis_1e-16_ohm_m2": 9.58, "resistivity_times_mean_free_path_along_worst_axis_1e-16_ohm_m2": 10.2, "spin_polarisation_of_current_percent": 53}, "structure": {"cell": {"a": 3.693, "c": 3.658}, "sites": [["Mn", "1a", 0, 0, 0], ["Ni", "2e", 0, 0.5, 0.5], ["Pd", "1c", 0.5, 0.5, 0]], "relaxed_in": "r²SCAN", "starting_structure": "a calculated one from the Alexandria database"}, "ground_state": {"method": "r²SCAN", "program": "dft", "energy_above_hull_meV_per_atom": 61, "magnetic_order": "ferromagnetic"}, "notes_on_the_results": {"notes": ["The plasma frequency is 6.02 eV in the ab plane and 5.83 along c, with a root mean square of 5.96.", "The resistivity times λ is 9.58 × 10⁻¹⁶ Ω m² in the ab plane and 10.2 along c, with a harmonic mean of 9.77.", "The mean plasma frequency is 5.21 eV for the majority spin and 2.89 eV for the minority spin, which add in squares. In these sums the two spins have 0.14 and 0.33 states per eV and atom, with root-mean-square velocities of 9.50 and 3.48 × 10⁵ m/s. With one relaxation time, the current's spin polarisation is 53%, in favour of the majority spin."]}, "run_times": {"this_property": ["r²SCAN single point with band energies (4 atoms, 4,056 k-points, bands at 150 k-points, spin-polarised): 41 s on 4 vCPUs (Intel Xeon).", "r²SCAN single point with band energies, 2 runs (4 atoms, 4,056 k-points, spin-polarised): 19 s (bands at 320 k-points) and 22 s (bands at 360 k-points) on 16 vCPUs (Intel Xeon).", "BoltzTraP2, band interpolation and Boltzmann transport, 2 runs (4 atoms, 10 bands): 13 s (150 irreducible k-points) and 17 s (360 irreducible k-points) on 4 vCPUs (AMD EPYC).", "Together these used 16 vCPU-minutes."]}}